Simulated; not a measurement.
{"reaction": "ZnF2 → ZnF + F", "what": "Loss of F from zinc difluoride as a radical, in the gas", "about": "Each species is calculated as one uncharged molecule in vacuum, in its lowest form found, whatever its form in a real solid, liquid or vapour. Molecules are chosen to fill series, and some have never been made.", "series": ["Loss of F from MF2 as a radical, in the gas", "Loss of X from ZnFX as a radical, in the gas", "Loss of X from ZnX2 as a radical, in the gas", "Loss of F from ZnFZ as a radical, in the gas"], "method": {"program": "The DFT code, in Gaussian basis sets, with all electrons and scalar relativity (X2C).", "structures": "Shapes, conformers and spins were searched with the learned potential OrbMol-v2. The lowest few of each spin were then relaxed in PBE0-D3(BJ), which also gave the harmonic vibrations. That used x2c-TZVPPall on C and H, and the energies' basis on other atoms.", "energies": "Single points on those structures, each with a search for lower electronic states, in x2c-TZVPPall (quadruple zeta from K on) with added diffuse functions, and with no counterpoise correction. Open shells are unrestricted, and so is a singlet where that lowers it. Each species has the spin that is lowest in ωB97M-V, which is the main method. ωB97M(2) is a double hybrid.", "CCSD(T)": "On restricted Hartree–Fock orbitals, in x2c-TZVPPall, plus MP2's change on going to x2c-QZVPPall with added diffuse functions. Hf to Hg instead have cc-pwCVTZ-PP and cc-pwCVQZ-PP, with core potentials. The valence is correlated, with any shells just under it, and the rest is frozen. It isn't extrapolated to a complete basis.", "thermal_terms": "An ideal gas at 1 bar, of rigid rotors with PBE0-D3(BJ)'s unscaled harmonic vibrations. The entropy of modes under about 100 cm⁻¹ is damped by Grimme's formula. Only one conformer counts, so entropies and free energies of floppy molecules are rough. All the methods share these terms, and the spin–orbit shift.", "charges_and_bond_orders": "Intrinsic charges and spin populations come from the DFT code's own form of intrinsic atomic orbitals, and bond orders are Wiberg–Mayer indices in similar orbitals.", "spin_orbit_coupling": "Only degenerate radicals' first-order lowering is counted, from their PBE0 orbitals, or for a free atom from the DFT code's built-in PBE atom."}, "check_against_measurements": "On 36 measured main-group bond enthalpies (nearly all to H, halogens or alkyls, and none of them to Ga or In), ωB97M-V is off by a mean of 10 kJ/mol (3.1%), and passes the marks that were set beforehand. Its changes between like molecules are 18% off, and 40 of the 40 clear ones have the right sign. The other methods' mean errors are PBE0-D3(BJ) 4.7% on 39, r²SCAN-D4 5.4% on 39, ωB97M(2) 3.3%, CCSD(T) 3.3% on 38. Cases that the two ωB97M functionals were probably fitted to don't count for those.", "check_of_the_search": "Of 139 random reactions that were searched again, with 2.5 times the effort and other random starts, 0 of 263 species and 2 of 32 saddles came out over 4 kJ/mol lower. The largest fall in a barrier was 41 kJ/mol (13%). The reaction enthalpies moved by a mean of 0.1 kJ/mol (0.04%). That leaves out 1 whose repeat hadn't ended.", "products_less_reactants": {"enthalpy_at_298_K_kJ_per_mol": {"ωB97M-V": 498.6, "PBE0-D3(BJ)": 482.8, "r²SCAN-D4": 494.9, "ωB97M(2)": 497.4, "CCSD(T)": 506.2}, "agreement": "The 5 values agree on its sign. They span 23 kJ/mol, or 5% of ωB97M-V's.", "its_parts_kJ_per_mol": {"ωB97M-V electronic energy": 504.0, "spin–orbit shift": -1.7, "PBE0-D3(BJ) zero-point energy": -6.8, "heating to 298 K": 3.1}, "PBE0-D3(BJ)_entropy_at_298_K_J_per_mol_K": 139, "ωB97M-V_Gibbs_energy_at_1_bar_kJ_per_mol": {"298 K": 457, "500 K": 429, "700 K": 400}, "D3(BJ)_dispersion's_part_of_PBE0's_value_kJ_per_mol": 0.9}, "the_broken_bond_in_PBE0-D3(BJ)": {"ligand": "F", "distances_Å": {"Zn–F": 1.718}, "bond_order": 0.41, "relaxed_force_constant_N_per_m": 433, "ligand's_intrinsic_charge_e": -0.77, "ligand's_Bader_charge_e": -0.69, "electronic_energy_to_part_the_unrelaxed_fragments_kJ_per_mol": 491, "their_relaxation_afterwards_kJ_per_mol": {"the rest": -4, "the ligand": 0}}, "ceilings_on_the_rate": {"method": "A rough ceiling, as no path was searched: the equilibrium constant, times the rate at which the two products would rejoin if every collision of hard spheres 5 Å across did so, and at most kT/h. A barrier to rejoining, a change of spin or the need to line up makes the real rate lower, perhaps by powers of ten. It's the forward rate alone, in the high-pressure limit, so a small molecule at a reactor's pressure can be far slower, and a surface far faster. The rates aren't checked against measurements, and an error of 10 kJ/mol changes one 8-fold at 300 °C. The methods share their entropies, whose error can be tenfold too, and isn't in the spread.", "200 °C": {"log10_of_the_rate_per_s": {"ωB97M-V": -37.8, "PBE0-D3(BJ)": -36.0, "r²SCAN-D4": -37.3, "ωB97M(2)": -37.6, "CCSD(T)": -38.6}, "spread_across_methods_in_powers_of_ten": 2.6, "in_ωB97M-V": {"set_by": "the products' parting", "ΔH_kJ_per_mol": 499, "log10_of_the_prefactor_of_exp(−ΔH/RT)_per_s": 17.3}}, "300 °C": {"log10_of_the_rate_per_s": {"ωB97M-V": -28.2, "PBE0-D3(BJ)": -26.7, "r²SCAN-D4": -27.8, "ωB97M(2)": -28.1, "CCSD(T)": -28.9}, "spread_across_methods_in_powers_of_ten": 2.1, "in_ωB97M-V": {"set_by": "the products' parting", "ΔH_kJ_per_mol": 499, "log10_of_the_prefactor_of_exp(−ΔH/RT)_per_s": 17.3}}, "400 °C": {"log10_of_the_rate_per_s": {"ωB97M-V": -21.4, "PBE0-D3(BJ)": -20.2, "r²SCAN-D4": -21.2, "ωB97M(2)": -21.4, "CCSD(T)": -22.0}, "spread_across_methods_in_powers_of_ten": 1.8, "in_ωB97M-V": {"set_by": "the products' parting", "ΔH_kJ_per_mol": 499, "log10_of_the_prefactor_of_exp(−ΔH/RT)_per_s": 17.3}}}, "species": [{"species": "ZnF2", "name": "zinc difluoride", "formula": "F2Zn", "spin": "singlet", "starts_relaxed": {"by the learned potential": 8, "by DFT, until clearly higher": 3}, "in_PBE0-D3(BJ)": {"bonds_to_the_centre": [{"ligand": "F", "count": 2, "distances_Å": {"Zn–F": 1.718}, "bond_order": 0.41, "relaxed_force_constant_N_per_m": 433, "ligand's_intrinsic_charge_e": -0.77}], "angles_degrees": {"F–Zn–F": [180]}, "centre's_charge_e": {"intrinsic": 1.54, "Bader": 1.38}, "dipole_moment_D": 0.0, "highest_filled_level_eV": -10.58, "orbital_gap_eV": 8.65, "zero_point_energy_kJ_per_mol": 10.4, "entropy_at_298_K_J_per_mol_K": 252, "strongest_harmonic_infrared_bands_[cm⁻¹,km/mol]": [[170, 78], [787, 114]], "atoms_Å": "Zn 0.000 0.000 0.000; F -1.458 0.330 0.846; F 1.458 -0.330 -0.846"}}, {"species": "ZnF", "name": "zinc monofluoride", "formula": "FZn", "spin": "doublet", "⟨S²⟩_in_ωB97M-V": 0.752, "starts_relaxed": {"by the learned potential": 8, "by DFT, until clearly higher": 1}, "in_PBE0-D3(BJ)": {"bonds_to_the_centre": [{"ligand": "F", "count": 1, "distances_Å": {"Zn–F": 1.776}, "bond_order": 0.37, "relaxed_force_constant_N_per_m": 321, "ligand's_intrinsic_charge_e": -0.84}], "centre's_charge_e": {"intrinsic": 0.84, "Bader": 0.71}, "centre's_intrinsic_spin_population": 0.84, "dipole_moment_D": 2.98, "highest_filled_level_eV": -6.91, "orbital_gap_eV": 3.27, "zero_point_energy_kJ_per_mol": 3.6, "entropy_at_298_K_J_per_mol_K": 233, "strongest_harmonic_infrared_bands_[cm⁻¹,km/mol]": [[608, 75]], "atoms_Å": "Zn 0.000 0.000 0.000; F -0.025 0.589 1.675"}}, {"species": "F", "name": "fluorine atom", "formula": "F", "smiles": "[F]", "spin": "doublet", "⟨S²⟩_in_ωB97M-V": 0.752}], "run_times": ["search over shapes, conformers and spins, with the learned potential OrbMol-v2, 2 runs (2 to 3 atoms): 9 to 12 s each on 4 vCPUs (AMD EPYC).", "PBE0-D3(BJ) relaxations and vibrations, in the DFT code, 3 runs (1 to 3 atoms): 4 to 72 s each on 4 vCPUs (AMD EPYC).", "single points in four functionals, with PBE0's charges and bond orders, in the DFT code, 3 runs (1 to 3 atoms): 3 to 24 s each on 4 vCPUs (AMD EPYC).", "CCSD(T) in a triple-zeta basis, and MP2 in a quadruple-zeta one, in the DFT code, 3 runs (1 to 3 atoms): 4 to 10 s each on 4 vCPUs (AMD EPYC).", "PBE0-D3(BJ) single points of the two unrelaxed fragments, in the DFT code (2 atoms): 5 s on 4 vCPUs (AMD EPYC)."]}